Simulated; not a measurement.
{"formula": "C12H18N4", "space_group": "P2_1/c", "property": "band gap", "method": {"name": "HSE06, without phonons or spin–orbit coupling, but for the values that name the coupling", "program": "dft", "known_error": "In our tests on crystals of molecules or rare-gas atoms, HSE06's gap was 2 to 4.6 eV narrower than our G₀W₀'s and 3.8 narrower than one measured band gap, though 0.3 above one edge of absorption."}, "notes": ["HSE06's band edges were sought on its k-mesh, at points where the ground state's bands lie at or near their edges, and where its own levels pointed to a narrower gap. So a place that symmetry doesn't fix is usually taken from those bands, and is only rough.", "Coordinates of k are in the reciprocal axes of the conventional cell."], "values": {"band_gap_eV": 4.05, "gap_type": "indirect", "valence_top_at": "Γ", "conduction_bottom_at": "zone-boundary point k = (0.5, 0.5, 0)", "least_direct_gap_eV": 4.12, "least_direct_gap_at": "near k = (0.46, 0.29, −0.03)", "band_gap_with_spin_orbit_eV": 4.05}, "structure": {"cell": {"a": 7.626, "b": 7.283, "c": 11.029, "beta": 111.38}, "sites": [["C", "4e", 0.04, 0.0609, 0.0549], ["C", "4e", 0.0431, 0.2158, 0.6994], ["C", "4e", 0.2224, 0.0772, 0.1461], ["C", "4e", 0.2231, 0.2163, 0.2356], ["C", "4e", 0.2689, 0.5875, 0.0416], ["C", "4e", 0.3711, 0.7101, 0.4035], ["H", "4e", -0.0166, 0.109, 0.7402], ["H", "4e", 0.181, 0.5846, 0.1004], ["H", "4e", 0.2246, 0.4762, 0.9694], ["H", "4e", 0.3429, 0.238, 0.8178], ["H", "4e", 0.3388, -0.0061, 0.1465], ["H", "4e", 0.3355, 0.6917, 0.8224], ["H", "4e", 0.3539, 0.571, 0.3643], ["H", "4e", 0.4148, 0.5638, 0.1052], ["H", "4e", 0.5183, 0.7299, 0.4654], ["N", "4e", 0.0666, 0.6896, 0.4096], ["N", "4e", 0.2554, 0.731, 0.4825]], "relaxed_in": "r²SCAN+rVV10", "starting_structure": "a measured one from the Crystallography Open Database"}, "ground_state": {"method": "r²SCAN+rVV10", "program": "dft", "energy_above_hull_meV_per_atom": 236, "band_gap_eV": 3.35, "magnetic_order": "none"}, "notes_on_the_results": {"notes": ["Spin–orbit coupling doesn't change the gap in r²SCAN on this structure, and so is taken not to change HSE06's."]}, "run_times": {"this_property": ["HSE06 single point with band energies (68 atoms, 12 k-points, bands at 7 k-points): 37 s on 16 vCPUs (AMD EPYC).", "r²SCAN single point, 2 runs (68 atoms): 7 s (18 k-points) and 13 s (72 k-points) on 16 vCPUs (AMD EPYC).", "r²SCAN single point with band energies, 2 runs (68 atoms, 18 k-points): 9 s (bands at 25 k-points) and 15 s (bands at 56 k-points) on 16 vCPUs (AMD EPYC).", "r²SCAN+SOC single point with band energies (68 atoms, 18 k-points, with a search for the band edges over many further k-points): 22 s on 16 vCPUs (AMD EPYC).", "Together these used 27 vCPU-minutes.", "Of these, the runs added for a study of the band edges with spin–orbit coupling (methods run: r²SCAN, r²SCAN+SOC) used 18 vCPU-minutes.", "A calculation may also rest on runs that weren't added for it."]}}